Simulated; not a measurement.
{"formula": "LaCu4Ag", "space_group": "F-43m", "property": "optical response and colour of a metal", "method": {"name": "r²SCAN", "program": "dft", "known_error": "In our tests on 21 metals, its reflectance near 633 nm missed the measured one by 4 percentage points in the median, but by 19 to 28 in copper, TiN and AuAl₂, and in an earlier test by 38 in VN."}, "notes": ["The spectrum is that of independent particles, without local fields or spin–orbit coupling. The free electrons' damping isn't calculated, but taken as 0.1 eV. The transitions between bands are smeared by 0.1 eV, and their lifetimes, which would smooth peaks and dips, are left out.", "A reflectance is a flat surface's at normal incidence, and the colour is that of its mirror reflection in daylight. They and ε are means over polarisations. The film is free-standing and has that mean ε, and the sunlight is AM1.5G. The sphere is far smaller than the wavelength, and a value for a range is a mean over photon energy. The dip is the lowest clear local minimum from 390 to 750 nm, and its place is only rough.", "r²SCAN puts the filled d bands of Cu too high, so any transitions from them begin too low, in a true metal by some tenths of an eV. r²SCAN misplaces the f levels of La, so the transitions from or to them are unreliable.", "The lowest plasmon is taken as the first energy at which ε₁ rises through zero with an ε₂ under 2, or under 5 if that zero is sharp. The strongest peak of energy loss can lie far higher. Over 8 eV ε₁ often grazes zero, so the plasmon can be many eV wide, and another zero could have counted. Its energy hasn't been tested against measurement."], "structure": {"cell": {"a": 7.257}, "sites": [["La", "4a", 0, 0, 0], ["Cu", "16e", 0.6226, 0.6226, 0.6226], ["Ag", "4c", 0.25, 0.25, 0.25]], "relaxed_in": "r²SCAN", "starting_structure": "a calculated one from the Alexandria database"}, "values": {"unscreened_plasma_energy_of_free_electrons_eV": 3.47, "lowest_plasmon_eV": 10.41, "interband_onset_eV": null, "reflectance_percent": {"450 nm": 47, "550 nm": 57, "633 nm": 57, "650 nm": 57}, "permittivity_at_633_nm": {"ε1": -1.9, "ε2": 22}, "dip_in_reflectance": {"wavelength_nm": 460, "reflectance_percent": 47}, "interband_ε2": {"0.5 eV": 128, "0.75 eV": 42, "1 eV": 24, "1.25 eV": 12, "1.5 eV": 8.4, "2 eV": 21, "3 eV": 13, "5 eV": 7.7}, "plasmonic_quality_−ε1/ε2_at_633_nm": 0.09, "colour_CIELAB": {"L*": 79, "a*": -1, "b*": 7, "C*": 7}, "sunlight_absorbed_by_an_opaque_piece_percent": 41, "daylight_through_a_10_nm_film_percent": 26, "absorption_of_a_small_sphere_in_water_um2_per_um3": {"400 to 700 nm": 18, "700 to 1350 nm": 7.6}, "mean_interband_ε2_from_800_to_2500_nm": 32}, "ground_state": {"method": "r²SCAN", "program": "dft", "energy_above_hull_meV_per_atom": 9, "magnetic_order": "none"}, "notes_on_the_results": {"notes": ["The mean ε₁ first rises through zero at 1.51 eV, but with an ε₂ of 8.6 that is too damped to count as a plasmon. The lowest zero that is sharp, or has little loss, is the plasmon at 10.41 eV.", "Up to 8 eV, the mean ε₂ of the transitions between bands has local peaks of 25 at 1.8 eV and 9.4 at 5.3 eV. It is already over 1 at 0.3 eV, the lowest energy that is looked at, so no onset is given. A clear window, in which it stays under 1 just above the plasmon, is looked for only where the plasmon lies under 5 eV.", "Between 0.5 and 5 eV, a small sphere of it in water absorbs with its most prominent peak at 3.51 eV, where its cross-section for each volume is 50 μm² per μm³ and ε is −1.5 + 6.9i. The sphere's plasmon needs ε₁ near −3.5 and a small ε₂."]}, "run_times": {"this_property": ["r²SCAN single point with independent-particle optics (6 atoms, 9×9×9 k-mesh, 96 bands, k·p interpolation between the k-points): 33 s on 4 vCPUs (AMD EPYC)."]}}